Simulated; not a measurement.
{"defect": "interstitial F", "place": "0.3 Å into the amorphous Al₂O₃ from interface 1, amorphous InGaZn₄O₇ under amorphous Al₂O₃", "stack": "amorphous Al₂O₃ on amorphous InGaZn₄O₇", "series": ["interstitial F in a stack of amorphous Al₂O₃ on amorphous InGaZn₄O₇, by its depth at interface 1, amorphous InGaZn₄O₇ under amorphous Al₂O₃"], "model": "The clean cell has 273 atoms and is 11.0 × 11.0 Å in the plane. It repeats 14 Å of amorphous InGaZn₄O₇ and 11 Å of amorphous Al₂O₃, with no vacuum. The periodic stack has 14 Å of amorphous InGaZn₄O₇ and 11 Å of amorphous Al₂O₃, with two abrupt interfaces and no hydrogen. Both glasses were melted and quenched together, with walls to keep their cations from mixing, on the learned potential NEP89, and then annealed on the learned potential PET-MAD, while a restraint kept the layers from polarising along the normal. This one was chosen from 10 that r²SCAN relaxed, by their energies, gaps, built-in fields and odd coordinations. r²SCAN aged it by keeping whichever of 490 local disturbances lowered it, and relaxed its atoms and its period at a fixed area. The disorder of so small a cell leaves a built-in field of about 0.6 V/nm in the amorphous Al₂O₃, in r²SCAN. It is one model of many possible local structures.", "method": "Plane-wave PAW DFT in our DFT code, with waves that fade out about a cutoff of 510 eV and end at 561, the one k-point (¼, ¼, ¼) and 0.01 eV of Gaussian smearing. The meta-GGA r²SCAN and the screened hybrid HSE06 each relaxed all the atoms, at a fixed lattice. The learned potential PET-MAD, which knows no charge, relaxed 76 starts near this site and proposed 28 forms. Rough neutral single points, and then the relaxed states' orbitals, suggested which charges could be stable with the Fermi level between about -0.1 and 4.1 eV on HSE06's scale below. No charge past ±4 was tried, nor past ±2 in a cell that differs from the clean one only by an O atom or an added H. r²SCAN relaxed the likeliest forms, and some that were built by rule, with the charge +1, 0 or −1. In each charge that it held, it also relaxed any new form among the lowest two that another learned potential found from those forms and 32 or more distortions. That search had two rounds, whose starts and forms are counted together, repeats included. The second had more and other distortions, and handed up to twice as many forms to r²SCAN. In the end, in the model of the images, one Gaussian and its dipole were replaced, unless that gave a lower energy, by three Gaussian charges of either sign, at the defect's centre and 4 Å above and below it, which add up to its own and are fitted to the far atoms' potential. The forms were then ranked again. HSE06 relaxed the lowest of them and further starts, with the charge +3, +1, 0 or −1. Each charge's lowest state was then solved again, in every functional, with a free spin and a search for lower electronic states. A charge counts only if it stays at the defect. Its periodic images are removed by this study's own solution of Komsa and Pasquarello's model, with a Gaussian charge and a fitted dipole between layers of calculated permittivity, lined up at the far atoms. As a check, HSE06 relaxed each state again in a cell of twice the area, without that search. A layer's band edges are calculated apart, in the same functional on a k-mesh, and lined up by the potential at its inner atoms. They are the bulk material's, and lack a thin layer's confinement, though a monolayer's are those of the lone sheet. A crystal's have r²SCAN's shift from spin–orbit coupling, which nothing else has, and a glass's lie in the tails of its bands. No energy has vibrations or temperature.", "known_errors": "Against 10 measured levels of dangling bonds at Si and SiC under SiO₂, HSE06 was 0.58 eV off on average (28% of the gap). That failed our check, as it did no better between like cases than predicting no change. On Si its +1/0 levels were on average 0.31 eV too low (28%), and its 0/−1 levels 0.13 eV too high (12%). On SiC those of a C adatom over a second-layer C, which may not be the measured centre, were 2.01 eV too high (62%). Against 46 measured levels of main-group defects in bulk crystals, placed in the middle of such stacks' channels, HSE06 gave a value for 43, and was 0.13 eV off on average (7% of the gap). That missed our marks, but beat predicting no change between like cases. Against 24 measured levels of transition metals placed likewise, HSE06 was 0.18 eV off on average (13% of the gap). That passed our check. Against 9 measured levels in insulators, which are less surely assigned, HSE06 gave a value for 7, and was 0.54 eV off on average (8% of the insulator's calculated gap), mostly too low. That missed our marks, but beat predicting no change between like cases. Against 36 measured valence offsets at insulators, HSE06 was 0.73 eV off on average (36% of their size), mostly too low. That missed our marks, but beat predicting no change between like cases. HSE06's isotropic hyperfine couplings were a median of 22% from 9 measured ones. That missed our marks, but beat predicting no change between like cases. A 4×4 k-mesh moved r²SCAN's formation energies of seven defects by up to 0.03 eV (about 1%) in a stack on Si that is 12 Å wide, and a Si vacancy's by 0.18 eV (about 5%) in one of 11 Å. The search for forms had one round unless the method says two, and it can miss a lower one, above all in a glass. After one round, a harder search put some charge over 0.1 eV lower in r²SCAN in 18 of 70 random defects, by 0.55 eV on average (19% of those formation energies) and up to 1.3. After two, a third round did so in 8 of 50 others, by 0.47 eV on average (23% of those formation energies) and up to 1.0. A state with fewer than two unpaired electrons had our DFT code's light search for lower electronic states, and its standard one lowered none of 180 such states. In 139 defects, VASP's r²SCAN levels on the same structures differed by 0.02 eV on average (0.8% of the first layer's HSE06 gap).", "notes": ["In HSE06 these atoms have left their sites in the clean stack, by up to 2.4 Å: in charge +3, O228. The energies and levels of such a charge include that rearrangement.", "In HSE06's charge +3 the stack has rebonded well beyond the defect, and an atom over 5 Å away has moved by over 1 Å. Its energy and levels include that rearrangement.", "In HSE06's charge +3 the stack's own anions have bonded to each other (O216–O228 and O228–O232), which takes two holes. A level that makes such a bond may be the stack's own, and the search reaches it beside only some defects.", "In HSE06's charge +3 the added atom has pushed one of the stack's own over 2 Å away. The place given is the added atom's, and the trap may lie several Å from it.", "In HSE06's charge +3 the atoms that have moved or rebonded reach nearly or right across the cell, so that form may need its own periodic images. ", "The defect may have further levels in its own layer's wider gap, since a charge whose orbital lies in the bands of amorphous InGaZn₄O₇ can't be kept on it here.", "A level within about 1 eV of an edge of amorphous Al₂O₃ may be that of a carrier which the glass traps by itself, beside the defect.", "In charge +3 it lies 1.9 Å into the amorphous Al₂O₃ from interface 1, amorphous InGaZn₄O₇ under amorphous Al₂O₃.", "In HSE06 the valence band of amorphous Al₂O₃ reaches into the gap of amorphous InGaZn₄O₇, to 0.13 eV, so a level or a Fermi level under that lies in that band."], "conventions": "Edges, levels and orbitals count from each functional's own valence edge of amorphous InGaZn₄O₇, where that layer comes nearest to the defect. A formation energy has the Fermi level there, and exchanges atoms with F₂ molecules. Atoms keep their numbers in the clean stack. The near atoms' places count from the defect's centre, with z across the layers. Each is at its periodic image nearest that, so a bond may cross the cell's edge. An IAO charge is an atom's charge in our DFT code's intrinsic atomic orbitals. A distortion includes any shift of whole layers against each other, which so small a cell can exaggerate.", "band_edges_eV": {"HSE06": {"amorphous InGaZn₄O₇": {"valence": 0.0, "conduction": 2.47}, "amorphous Al₂O₃": {"valence": 0.13, "conduction": 5.57}}, "HISS": {"amorphous InGaZn₄O₇": {"valence": 0.0, "conduction": 3.4}, "amorphous Al₂O₃": {"valence": 0.05, "conduction": 6.55}}, "TASK": {"amorphous InGaZn₄O₇": {"valence": 0.0, "conduction": 2.25}, "amorphous Al₂O₃": {"valence": 0.0, "conduction": 6.11}}, "r²SCAN": {"amorphous InGaZn₄O₇": {"valence": 0.0, "conduction": 1.32}, "amorphous Al₂O₃": {"valence": 0.08, "conduction": 4.46}}}, "lowest held charges as the Fermi level rises through the gap of amorphous InGaZn₄O₇": {"HSE06": ["+3", "0", "−1"], "HISS": ["+3", "−1"], "TASK": ["−1"], "r²SCAN": ["0", "−1"]}, "charge_transition_levels": [{"charges": "+3/0", "eV": {"HSE06": 0.85, "HISS": 1.31, "TASK": -0.29}, "against amorphous InGaZn₄O₇": {"in the gap": ["HSE06", "HISS"], "under the valence edge": ["TASK"]}, "in_HSE06": {"both_charges_can_be_the_lowest": true, "mass_weighted_distortion_angstrom_root_u": 18.7, "note": "The two charges differ in their bonds, so the distortion and any relaxation energy include that rebonding, which may have a barrier.", "from the edges of amorphous InGaZn₄O₇, eV": {"over_valence": 0.85, "under_conduction": 1.62}, "from the edges of amorphous Al₂O₃, eV": {"over_valence": 0.72, "under_conduction": 4.72}}}, {"charges": "0/−1", "eV": {"HSE06": 0.88, "HISS": 1.29, "TASK": -0.01, "r²SCAN": 0.15}, "against amorphous InGaZn₄O₇": {"in the gap": ["HSE06", "HISS", "r²SCAN"], "under the valence edge": ["TASK"]}, "in_HSE06": {"both_charges_can_be_the_lowest": true, "note": "The two charges differ in their bonds, so the distortion and any relaxation energy include that rebonding, which may have a barrier.", "from the edges of amorphous InGaZn₄O₇, eV": {"over_valence": 0.88, "under_conduction": 1.59}, "from the edges of amorphous Al₂O₃, eV": {"over_valence": 0.75, "under_conduction": 4.69}, "at the fixed atoms of charge 0": {"vertical_level_eV": 2.63, "relaxation_energy_eV": 1.74}, "eV in a cell of twice the area": 0.83}}], "charge_states": [{"charge": "+3", "formation_energy_eV": {"HSE06": -2.78, "HISS": -4.32}, "in_HSE06": {"net_spin_moment_mu_B": 0, "atoms": [{"atom": "F274", "bonds_angstrom": {"Al149": 1.783, "Al144": 1.933}, "bond_angles_degrees": [89.2], "iao_charge": -0.51}, {"atom": "Ga3", "bonds_angstrom": {"O259": 1.826, "O102": 1.87, "O88": 1.881, "O140": 1.906}, "bond_angles_degrees": [86.5, 92.6, 105.3, 112.3, 114.1, 137.4], "iao_charge": 0.96, "iao_charge_in_the_clean_stack": 0.97}, {"atom": "O77", "bonds_angstrom": {"Ga9": 1.866, "Ga4": 1.883, "Zn38": 2.161}, "bond_angles_degrees": [100.4, 109.9, 123.0], "iao_charge": -0.87, "iao_charge_in_the_clean_stack": -0.79}, {"atom": "Ga9", "bonds_angstrom": {"O247": 1.773, "O258": 1.823, "O77": 1.866, "O237": 1.903}, "bond_angles_degrees": [96.8, 102.0, 110.9, 114.8, 115.1, 117.9], "iao_charge": 1.06, "iao_charge_in_the_clean_stack": 1.06}, {"atom": "O104", "bonds_angstrom": {"Al186": 1.723, "Zn38": 1.837, "Zn24": 2.02}, "bond_angles_degrees": [97.1, 117.8, 137.8], "iao_charge": -1.13, "iao_charge_in_the_clean_stack": -1.06}, {"atom": "In22", "bonds_angstrom": {"O91": 2.065, "O111": 2.096, "O197": 2.103, "O122": 2.132, "O202": 2.2}, "iao_charge": 1.15, "iao_charge_in_the_clean_stack": 1.14}, {"atom": "O96", "bonds_angstrom": {"Ga8": 1.823, "Zn63": 1.877, "Zn48": 1.982}, "bond_angles_degrees": [100.4, 107.1, 115.2], "iao_charge": -1.08, "iao_charge_in_the_clean_stack": -1.04}, {"atom": "Zn38", "bonds_angstrom": {"O104": 1.837, "O102": 1.943, "O118": 1.961, "O77": 2.161}, "bond_angles_degrees": [83.8, 96.1, 102.0, 110.8, 111.0, 139.3], "iao_charge": 1.52, "iao_charge_in_the_clean_stack": 1.51}], "new_bonds_angstrom": {"Ga4–O114": 2.15, "Zn38–O77": 2.16, "O118–Al168": 1.88, "O142–Al166": 1.97, "Al144–F274": 1.93, "Al149–F274": 1.78, "Al176–O236": 2.08, "O216–O228": 1.4, "O228–O232": 1.46}, "broken_bonds_angstrom": {"Ga3–O77": 2.39, "Ga9–O104": 2.96, "In22–O96": 2.64, "Zn38–O269": 3.3, "Zn45–O118": 2.87, "Zn63–O142": 3.48, "O101–Al146": 2.61, "Al144–O228": 2.83, "Al149–O228": 2.61, "Al168–O222": 3.1, "Al168–O228": 3.36}, "largest_move_of_a_host_atom_angstrom": {"within 5 Å": 2.37, "beyond": 1.04}, "included_correction_for_periodic_images_eV": 0.83, "near_atoms_angstrom": {"F274": [-1.2, -0.18, 1.59], "Al168": [1.36, -1.11, 1.09], "O70": [1.2, 0.54, 1.65], "Zn52": [0.88, -1.0, -1.68], "O118": [2.31, -0.36, -0.34], "Zn61": [-0.67, 1.81, -1.48], "O215": [0.74, -2.32, -0.08], "O123": [-0.52, 0.02, -2.46], "O239": [0.92, 2.38, -0.35], "Al166": [2.34, 1.37, 0.36], "O245": [-2.38, 1.5, -0.57], "O255": [-2.68, -1.48, -0.16], "Zn34": [-1.19, -2.87, -0.3], "Al144": [-2.47, -1.63, 1.67], "Al146": [-3.43, 0.06, -0.65], "O222": [-1.13, -2.85, 1.7], "Al149": [-2.18, 0.72, 2.77], "O228": [-0.66, -1.14, 3.78], "O259": [1.17, -2.33, -3.07], "Zn38": [3.8, -1.6, -0.64], "O122": [-0.7, 2.73, -3.24], "Ga4": [1.64, -4.09, -0.29], "O77": [3.09, -3.51, -1.35], "O102": [4.01, -1.22, -2.54], "Ga3": [2.94, -2.43, -3.47], "Zn24": [-4.05, -3.3, -0.27], "Ga8": [-4.44, 1.17, -3.38], "O96": [-4.53, 2.66, -2.33], "O91": [-3.16, 1.67, -4.54], "O104": [5.41, -2.05, 0.11], "In22": [-2.57, 3.53, -3.87], "Zn48": [5.4, 2.46, -0.68], "Al186": [5.49, -2.14, 1.83], "O197": [-2.03, 5.18, -2.68], "O88": [3.34, -1.64, -5.13], "O237": [-4.9, -3.54, -2.37], "Ga9": [4.7, -4.45, -1.46], "O140": [3.16, -4.11, -4.35], "O258": [4.18, 4.99, -2.25], "O111": [-1.56, 4.22, -5.57], "O247": [-5.41, -4.76, 0.04], "Zn63": [5.44, 3.92, -3.26], "O202": [-4.24, 4.9, -4.27]}}}, {"charge": "0", "formation_energy_eV": {"HSE06": -0.23, "HISS": -0.4, "r²SCAN": -0.65}, "in_HSE06": {"net_spin_moment_mu_B": 1, "atoms": [{"atom": "F274", "bonds_angstrom": {"Al168": 1.922, "Zn52": 2.091}, "bond_angles_degrees": [97.3], "iao_charge": -0.61}, {"atom": "O228", "bonds_angstrom": {"Al168": 1.863, "Al149": 1.88, "Al144": 1.936}, "bond_angles_degrees": [85.1, 121.5, 148.7], "iao_charge": -0.48, "iao_charge_in_the_clean_stack": -0.92}, {"atom": "Ga9", "bonds_angstrom": {"O247": 1.78, "O258": 1.822, "O77": 1.845, "O237": 1.91}, "bond_angles_degrees": [95.3, 95.9, 105.7, 107.0, 120.8, 130.0], "iao_charge": 1.07, "iao_charge_in_the_clean_stack": 1.06}, {"atom": "O104", "bonds_angstrom": {"Al186": 1.719, "Zn38": 1.849, "Zn24": 2.118}, "bond_angles_degrees": [95.7, 111.9, 144.2], "iao_charge": -1.11, "iao_charge_in_the_clean_stack": -1.06}, {"atom": "Al168", "bonds_angstrom": {"O70": 1.811, "O215": 1.836, "O252": 1.838, "O228": 1.863, "F274": 1.922}, "iao_charge": 1.32, "iao_charge_in_the_clean_stack": 1.29}, {"atom": "O222", "bonds_angstrom": {"Al162": 1.725, "Al144": 1.857, "Zn34": 1.984}, "bond_angles_degrees": [91.2, 129.5, 132.8], "iao_charge": -1.0, "iao_charge_in_the_clean_stack": -0.95}], "new_bonds_angstrom": {"Zn52–F274": 2.09, "Al168–F274": 1.92}, "broken_bonds_angstrom": {"Ga9–O104": 2.57, "Al168–O222": 2.65}, "largest_move_of_a_host_atom_angstrom": {"within 5 Å": 0.42, "beyond": 0.21}, "hirshfeld_spins": {"O228": 0.69, "O216": 0.13}, "hyperfine_couplings_MHz": [{"atom": "F274", "isotope": "F-19", "isotropic": 207.4, "principal_values": [48.5, 49.3, 524.5]}, {"atom": "O228", "isotope": "O-17", "isotropic": -52.8, "principal_values": [-297.6, 69.4, 69.9]}, {"atom": "O216", "isotope": "O-17", "isotropic": -38.1, "principal_values": [-87.2, -13.6, -13.6]}, {"atom": "Al149", "isotope": "Al-27", "isotropic": -21.2, "principal_values": [-22.6, -22.2, -18.6]}], "localised_orbitals": [{"eV": 1.87, "spin": "down", "filling": 0.0, "share_on_the_near_atoms": 0.8, "largest_shares": {"O228": 0.66, "O216": 0.13}}], "included_correction_for_periodic_images_eV": 0.0, "near_atoms_angstrom": {"F274": [0.0, 0.0, 0.0], "Al168": [0.76, -1.11, 1.38], "Zn52": [1.02, -0.85, -1.62], "O228": [-0.94, -0.54, 1.89], "Zn61": [-0.59, 1.7, -1.43], "O215": [0.85, -2.25, -0.06], "O70": [1.56, 0.44, 1.89], "Al166": [2.2, 1.34, 0.52], "O123": [-0.44, 0.04, -2.6], "O239": [1.03, 2.42, -0.34], "O118": [2.59, 0.14, -0.75], "O245": [-2.34, 1.48, -0.52], "O255": [-2.63, -1.58, -0.11], "Zn34": [-1.1, -2.89, -0.29], "Al146": [-3.34, 0.02, -0.44], "Al144": [-2.47, -1.72, 1.78], "O222": [-1.1, -2.97, 1.69], "Al149": [-2.01, 0.48, 3.05], "O252": [2.06, -1.82, 2.46], "Zn38": [4.26, -0.78, -0.59], "O77": [3.09, -3.53, -1.51], "Al162": [-0.61, -4.25, 2.73], "Zn24": [-3.93, -3.27, -0.28], "O104": [5.28, -2.18, 0.03], "Al186": [5.36, -2.21, 1.75], "O237": [-4.74, -3.46, -2.32], "Ga9": [4.79, -4.26, -1.4], "O247": [-5.28, -4.76, 0.03], "O258": [4.37, 5.21, -2.29]}}, "change of HSE06's formation energy in a cell of twice the area, eV": 0.0, "higher_forms_without_the_electronic_search": {"r²SCAN": [{"eV_higher": 0.28, "net_spin_moment_mu_B": 1, "new_bonds_angstrom": {"Zn34–F274": 1.9, "Zn52–F274": 2.03, "Zn53–F274": 2.1}}, {"eV_higher": 0.39, "net_spin_moment_mu_B": 1, "new_bonds_angstrom": {"Zn52–F274": 1.93, "Zn61–F274": 1.94}, "broken_bonds_angstrom": {"Zn61–O123": 2.88}}]}}, {"charge": "−1", "formation_energy_eV": {"HSE06": 0.65, "HISS": 0.88, "r²SCAN": -0.5}, "in_HSE06": {"net_spin_moment_mu_B": 0, "atoms": [{"atom": "F274", "bonds_angstrom": {"Al168": 1.929, "Zn52": 2.015}, "bond_angles_degrees": [101.6], "iao_charge": -0.64}, {"atom": "Al149", "bonds_angstrom": {"O262": 1.773, "O228": 1.789, "O232": 1.823, "O216": 1.831, "O101": 2.106}, "iao_charge": 1.32, "iao_charge_in_the_clean_stack": 1.3}, {"atom": "O257", "bonds_angstrom": {"Al163": 1.725, "Al161": 1.734}, "bond_angles_degrees": [123.0], "iao_charge": -0.93, "iao_charge_in_the_clean_stack": -0.91}, {"atom": "Al168", "bonds_angstrom": {"O228": 1.753, "O70": 1.833, "O215": 1.868, "O252": 1.888, "F274": 1.929}, "iao_charge": 1.32, "iao_charge_in_the_clean_stack": 1.29}, {"atom": "O222", "bonds_angstrom": {"Al162": 1.71, "Al144": 1.83, "Zn34": 1.969}, "bond_angles_degrees": [91.6, 131.6, 135.8], "iao_charge": -1.02, "iao_charge_in_the_clean_stack": -0.95}], "new_bonds_angstrom": {"Zn52–F274": 2.02, "O70–Al164": 2.1, "Al168–F274": 1.93}, "broken_bonds_angstrom": {"Al149–O257": 2.51, "Al168–O222": 2.8}, "largest_move_of_a_host_atom_angstrom": {"within 5 Å": 0.48, "beyond": 0.5}, "included_correction_for_periodic_images_eV": 0.07, "near_atoms_angstrom": {"F274": [0.25, 0.16, -0.08], "Al168": [0.67, -1.01, 1.39], "Zn52": [1.07, -0.83, -1.63], "O228": [-0.96, -0.56, 1.85], "Zn61": [-0.57, 1.71, -1.42], "O215": [0.81, -2.19, -0.05], "O70": [1.64, 0.45, 1.92], "Al166": [2.2, 1.35, 0.49], "O123": [-0.43, 0.05, -2.61], "O239": [1.07, 2.48, -0.36], "O118": [2.68, 0.21, -0.82], "O245": [-2.33, 1.52, -0.51], "O255": [-2.63, -1.58, -0.14], "Zn34": [-1.11, -2.87, -0.33], "Al146": [-3.29, 0.05, -0.31], "Al144": [-2.38, -1.74, 1.8], "O252": [2.0, -1.81, 2.47], "Al149": [-1.91, 0.27, 3.12], "O222": [-1.18, -3.11, 1.62], "O101": [-3.44, -0.02, 1.69], "Al163": [-2.53, 2.96, 0.49], "O257": [-2.21, 2.56, 2.14], "O232": [-0.41, 0.57, 4.1], "O216": [-2.37, -1.43, 3.63], "Al162": [-0.62, -4.28, 2.74], "O262": [-2.99, 1.17, 4.2], "Al161": [-3.42, 2.65, 3.38]}}, "change of HSE06's formation energy in a cell of twice the area, eV": -0.05, "higher_forms_without_the_electronic_search": {"HSE06": [{"eV_higher": 0.16, "net_spin_moment_mu_B": 0, "new_bonds_angstrom": {"Ga5–F274": 2.14, "Zn34–F274": 1.88, "Zn52–F274": 2.14, "Zn53–F274": 2.11}}], "r²SCAN": [{"eV_higher": 0.16, "net_spin_moment_mu_B": 0, "new_bonds_angstrom": {"Ga5–F274": 2.12, "Zn34–F274": 1.88, "Zn52–F274": 2.15, "Zn53–F274": 2.13}}, {"eV_higher": 0.34, "net_spin_moment_mu_B": 0, "new_bonds_angstrom": {"Zn34–F274": 2.04, "Al146–F274": 1.97}, "broken_bonds_angstrom": {"O101–Al146": 2.67, "Al149–O257": 2.48}}]}}], "charges_tried_and_not_held": {"HSE06": {"+1": "an electron lay in the stack's own empty states, wholly or in part"}, "r²SCAN": {"+1": "a hole lay in the stack's own filled states, wholly or in part"}}, "agreement_of_the_functionals": {"formation_energies_of_one_sign": "2 of 3"}, "run_times": ["r²SCAN relaxation in our DFT code, 14 runs (273 to 274 atoms): 41 to 751 s each on 16 vCPUs (AMD EPYC, AMD EPYC 9755, Intel Xeon, Intel Xeon 6975P-C).", "search of the defect's forms with the learned potential PET-MAD, 2 runs (274 atoms): 487 to 619 s each on 16 vCPUs (AMD EPYC).", "r²SCAN single point with a search for lower states in our DFT code (273 atoms): 156 s on 16 vCPUs (AMD EPYC).", "r²SCAN rough single points on the proposed forms in our DFT code, 5 runs (274 atoms): 88 to 238 s each on 16 vCPUs (AMD EPYC, AMD EPYC 9755, Intel Xeon).", "r²SCAN relaxation in our DFT code, 9 runs (273 to 274 atoms): 12 to 26 s each on one H100.", "relaxations with a learned potential, and not DFT, 4 runs (274 atoms): 10 to 22 s each on one shared H100.", "r²SCAN single point with a search for lower states in our DFT code, 2 runs (274 atoms): 13 to 16 s each on one H100.", "HSE06 relaxation in our DFT code (273 atoms): 400 s on 16 vCPUs (AMD EPYC).", "HSE06 single point with a search for lower states in our DFT code (273 atoms): 607 s on 32 vCPUs (AMD EPYC).", "HSE06 relaxation in our DFT code, 8 runs (274 to 547 atoms): 21 to 108 s each on one H100.", "HSE06 single point with a search for lower states in our DFT code, 5 runs (274 atoms): 39 to 85 s each on one H100.", "HISS single point with a search for lower states in our DFT code, 3 runs (274 atoms): 57 to 70 s each on one H100.", "HISS single point with a search for lower states in our DFT code (273 atoms): 625 s on 32 vCPUs (AMD EPYC).", "TASK single point with a search for lower states in our DFT code, 3 runs (274 atoms): 14 to 16 s each on one H100.", "TASK single point with a search for lower states in our DFT code (273 atoms): 135 s on 16 vCPUs (AMD EPYC).", "HSE06 relaxation in our DFT code (546 atoms): 30 s on one H200."]}